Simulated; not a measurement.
{"formula": "SrLa4Te5", "space_group": "C2/m", "property": "relaxed structure and formation energy", "method": {"name": "r²SCAN+rVV10", "program": "dft"}, "notes": ["A learned potential took the relaxation's first steps, and DFT finished it. No distortion of lower symmetry was looked for, except any that an order of spins or orbitals brings, so the crystal may be unstable against one.", "The values with spin–orbit coupling rest on a further run, with no atom moved. All the others leave it out.", "The hull is built from a list of measured and predicted phases of these elements, in the same method. Most of those were relaxed by a learned potential and then loosely by DFT, which in a few left the potential's cell as it was.", "The states at the Fermi level are averaged over about 0.1 eV.", "A label such as La1 counts that element's sites, in the structure's order.", "The formation energy is relative to fcc Sr (ferromagnetic in r²SCAN+rVV10, unlike the real metal; the moments lower that metal by about 8 meV per Sr atom), double hcp La and trigonal Te."], "structure": {"cell": {"a": 15.25, "b": 4.578, "c": 11.275, "beta": 119.58}, "sites": [["Sr", "2a", 0, 0, 0], ["La", "4i", 0.1974, 0, 0.791], ["La", "4i", 0.4022, 0, 0.5968], ["Te", "2c", 0, 0, 0.5], ["Te", "4i", 0.1977, 0, 0.3012], ["Te", "4i", 0.3963, 0, 0.098]], "relaxed_in": "r²SCAN+rVV10", "before_relaxation": {"source": "a guess, made by putting other elements into a known structure and scaling its cell", "space_group": "C2/m", "cell": {"a": 15.264, "b": 4.574, "c": 11.262, "beta": 119.61}, "sites": [["Sr", "2a", 0, 0, 0], ["La", "4i", 0.1982, 0, 0.7936], ["La", "4i", 0.4013, 0, 0.5975], ["Te", "2c", 0, 0, 0.5], ["Te", "4i", 0.1987, 0, 0.3011], ["Te", "4i", 0.3967, 0, 0.0991]]}}, "values": {"formation_energy_eV_per_atom": -1.864, "energy_above_hull_meV_per_atom": 18, "cohesive_energy_eV_per_atom": 5.0, "band_gap_eV": 0.0, "states_at_fermi_level_per_eV_per_atom": 0.55, "unenhanced_sommerfeld_coefficient_mJ_per_K2_per_mol_of_atoms": 1.29, "density_g_per_cm3": 6.22, "volume_Å3_per_atom": 34.23, "magnetic_order": "none", "formation_energy_with_spin_orbit_eV_per_atom": -1.857, "band_gap_with_spin_orbit_eV": 0.0, "states_at_fermi_level_with_spin_orbit_per_eV_per_atom": 0.55, "dimensions_of_bonding": 3, "is_polar": false, "nearest_neighbours_Å": {"La–Te": 3.17, "Sr–Te": 3.24}, "neighbours": {"Sr": "6 Te (2 at 3.24 and 4 at 3.27 Å) [SrTe₆ octahedron]", "La1": "6 Te at 3.17 to 3.29 Å [LaTe₆ octahedron]", "La2": "6 Te at 3.20 to 3.29 Å [LaTe₆ octahedron]", "Te1": "6 La (2 at 3.17 and 4 at 3.20 Å)", "Te2": "5 La (2 at 3.24, 1 at 3.25 and 2 at 3.26 Å) and 1 Sr at 3.24 Å", "Te3": "4 La (2 at 3.26 and 2 at 3.29 Å) and 2 Sr at 3.27 Å"}, "lowest_mixture_of_other_formulas": [{"formula": "LaTe", "space_group": "Fm-3m", "share_of_atoms": 0.8, "formation_energy_eV_per_atom": -1.842, "structure_is_from": "the Materials Project"}, {"formula": "SrTe", "space_group": "Fm-3m", "share_of_atoms": 0.2, "formation_energy_eV_per_atom": -2.04, "structure_is_from": "the Materials Project"}], "energy_above_that_mixture_meV_per_atom": 18}, "notes_on_the_results": {"notes": ["Through its 6 Te, Sr shares edges with 2 Sr and 10 La, and corners with 6 La. Through its 6 Te, La1 shares edges with 3 Sr and 9 La, and corners with 2 Sr and 4 La (La–Te–La 178 to 180°). Through its 6 Te, La2 shares edges with 2 Sr and 10 La, and corners with 1 Sr and 5 La (La–Te–La 178 to 180°).", "Another structure of this formula, one from Alexandria in space group I4/mmm, lies 2 meV per atom below the crystal, which counts as a tie, and has nearly the same volume.", "No lower state came from starting with parallel or opposed spins."], "on_the_method": {"known_error": "On compounds with a large volume per atom in our tests, it missed measured formation enthalpies by 0.06 eV per atom and volumes by 1.7% on average. Its competing phases and elements may have used any of our builds. Put on one zero, their energies agreed within 0.13 meV per atom in nine of ten, but about one magnetic run in fifty ended in another state."}}, "run_times": {"relaxation_and_ground_state": ["The learned potential PET-MAD, first guess at the structure, which DFT may not use (10 atoms): 12 s on 4 vCPUs (Intel Xeon).", "r²SCAN+rVV10 single point, 2 runs (10 atoms): 16 s (30 k-points, spin-polarised) and 18 s (108 k-points, light settings) on 4 vCPUs.", "r²SCAN+rVV10 single point, 11 runs: from 7 s (10 atoms, 120 k-points, light settings) to 30 s (20 atoms, 72 k-points, spin-polarised, light settings) on 16 vCPUs, summing to 2.5 min.", "r²SCAN+rVV10 relaxation (10 atoms, 108 k-points, 5 steps): 13 s on 16 vCPUs (AMD EPYC).", "r²SCAN+rVV10 single point with band energies (10 atoms, 144 k-points, bands at 232 k-points): 24 s on 16 vCPUs (AMD EPYC).", "r²SCAN+rVV10 single point with density of states (10 atoms, 81 k-points, 648-point k-mesh for the density of states): 9 s on 16 vCPUs (AMD EPYC).", "r²SCAN+rVV10+SOC single point with density of states (10 atoms, 81 k-points, 648-point k-mesh for the density of states): 48 s on 16 vCPUs (AMD EPYC).", "Together these used 69 vCPU-minutes."]}}